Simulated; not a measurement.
{"material": "amorphous SiO₂/largely crystalline HfO₂ with an oxide layer of P, at 10.9×10¹⁴ cations/cm²", "family": "thinner and thicker dipole layers between amorphous silica and largely crystalline hafnia", "design": {"dopant": "P", "codopant": null, "share": 50, "cations": 12}, "added_cations_1e14_per_cm2": {"P": 10.88}, "method": "Learned potentials made this structure. NEP89 quenched the two films, and PET-MAD relaxed them, and then, with every mass set to 25 u, melted the middle of the stack at 5000 K, held it at 3200 K for 4.5 ps, cooled it to 1400 K in 9 ps and then to 100 K, and relaxed it. r²SCAN at 500 eV (PAW, Γ point, dipole correction) then relaxed it for up to 12 steps, towards 0.12 eV/Å. Atoms tagged 0 stayed where the potentials put them, and those tagged 2 moved as one body. The undoped stacks' and crystalline oxides' values were calculated beforehand in the DFT code, with the same PAW files. A threshold shift is the vacuum step of a blank, which is the same stack with a layer of HfO₂, less this stack's. In trials with P alone, at eight cations a cell, no chain of bonds joined the silica to the hafnia in 3 of 16 cells. The shift of such a cell is that of two separate faces with the oxide between them, and not of a bonded gate stack. The blank's layer has as many cations as this one. What HSE06 adds to the blank is taken from a blank with eight. No cell was tested for whether bonds still join the silica to the hafnia.", "check_against_measurements": "At this dose the method failed its check. With La, Al and Y, mean shifts from the blank were 0.37 V off, where predicting no shift gives 0.29, though the three came out in the measured order. From the stack with no layer, which wasn't the check's zero, they were 0.20 V off. The measured values were interpolated or scaled from other doses, and the other elements and quantities are unchecked at this one. No measured shift was compared for P.", "limits": "There is no silicon channel, gate metal or fixed charge, and the layer was put at the interface by hand. The potentials have no explicit long-range electrostatics. PET-MAD's energies favour large dipoles more than r²SCAN's do, so it probably exaggerates differences between layers. The slab's free faces can set its gap. The melt's height is fixed by an assumed volume for each oxide, which the added thickness mostly repeats.", "note": "This is one small glass. Its step scatters from glass to glass by 0.6 to 1.2 V, depending on the layer, so only the mean of many is a prediction. A state's shares are as the DFT code divides it among the atoms, and another division would give other shares.", "zero_of_the_shifts": "The blank only adds HfO₂ to HfO₂, which should shift nothing, yet its vacuum step lies 0.41 ± 0.05 V from that of the stack with no layer, for an unknown cause. So the zero of these shifts is unsure by about that much, and those from the blank were mostly more negative than the measured ones.", "threshold_shift_of_all_cells_V": {"mean": -1.039, "standard_error": 0.156, "cells": 119, "mean_from_the_stack_with_no_layer": -0.634}, "r2SCAN": {"vacuum_step_hafnia_less_silica_eV": -1.954, "slab_gap_eV": 3.652, "highest_filled_state_shares": {"Si": 0.05, "O": 0.95, "Hf": 0.0, "P": 0.0}, "lowest_empty_state_shares": {"Si": 0.0, "O": 0.39, "Hf": 0.6, "P": 0.01}, "threshold_shift_V": 0.35, "largest_force_left_eV_per_angstrom": 0.135, "dopants": {"P": {"effective_coordination_number": 3.83, "oxygen_bond_angstrom": 1.532, "share_of_its_oxygens_on_Si": 0.17, "share_of_its_oxygens_on_Hf": 0.54}}, "Si_O_Si_bridges": 45, "oxygens_on_one_Si": 7, "O_O_bonds": 0}, "structure_from_the_learned_potentials": {"cell_angstrom": [10.5, 10.5, 32.0], "elements": "Si Si Si O Si O Si O O O O Si Si Si Si O O Si O Si Si O O Si O Si O O Si O O Si O Si O Si Si O Si Si Si O O O O O O O O Si O O O O Si O O O O O O O O O O O O O O O O O O Hf Hf O O O O O O O O O Hf O O O O O O O O Hf O O O Hf O Hf O O Hf O Hf Hf Hf O O O Hf O O Hf Hf O O Hf O O Hf Hf O O O Hf Hf O O Hf Hf O Hf O O O O Hf Hf O O Hf O O P P O O P O O O O O O O O P P O O O O O P O O P O O O O O O P P P O O O O P O O P O", "tags": "101111000111011101011101101001101000010001110000010101001001000001010111211112112111222122212111221211221122222222112222112121111211212112121221111111111111111111111111111111111111111111", "positions_angstrom": [[2.833, 6.383, 11.374], [4.583, 10.281, 6.097], [5.421, 5.294, 12.154], [9.629, 0.303, 12.232], [6.882, 9.604, 12.62], [8.261, 4.165, 10.083], [7.96, 3.932, 8.483], [3.571, 0.845, 5.339], [2.392, 4.998, 7.601], [1.802, 2.23, 12.018], [6.032, 6.87, 9.662], [7.155, 7.044, 10.82], [2.43, 1.911, 5.856], [2.799, 0.955, 11.54], [4.33, 3.011, 10.382], [2.961, 0.77, 9.827], [4.439, 0.126, 7.7], [1.718, 3.654, 11.281], [9.932, 1.533, 7.356], [9.185, 3.899, 11.407], [8.514, 1.066, 11.359], [4.315, 6.445, 12.026], [4.771, 2.489, 8.878], [0.963, 8.862, 11.615], [5.268, 4.159, 11.036], [3.667, 1.329, 8.502], [3.057, 6.419, 9.756], [2.744, 3.464, 5.428], [8.448, 7.494, 6.654], [6.817, 8.429, 11.543], [1.646, 10.263, 11.497], [3.612, 7.319, 6.384], [2.118, 5.058, 12.016], [7.721, 10.218, 5.916], [0.664, 5.128, 5.736], [2.115, 6.365, 8.433], [6.062, 6.389, 8.123], [8.531, 2.551, 11.956], [2.249, 4.91, 5.977], [8.604, 1.15, 8.209], [9.87, 1.815, 5.752], [2.824, 3.604, 10.089], [0.075, 8.617, 10.261], [8.671, 6.89, 10.275], [9.361, 3.34, 5.414], [0.924, 1.578, 5.287], [7.606, 2.42, 8.024], [9.434, 7.773, 7.932], [8.337, 8.736, 5.614], [9.953, 7.41, 9.401], [4.711, 6.505, 7.263], [4.26, 1.872, 11.516], [7.852, 10.403, 7.528], [7.08, 0.438, 11.725], [9.651, 4.77, 6.158], [9.295, 4.494, 7.731], [0.622, 6.334, 9.096], [6.132, 10.405, 5.571], [3.072, 6.178, 5.328], [9.374, 4.691, 12.925], [4.128, 8.732, 5.798], [7.008, 7.414, 7.348], [8.808, 6.131, 5.824], [6.715, 4.896, 8.112], [2.352, 7.602, 7.394], [0.004, 8.722, 12.957], [8.712, 0.802, 5.172], [2.009, 7.664, 11.823], [2.51, 1.845, 7.483], [8.882, 0.952, 9.788], [6.918, 5.883, 11.939], [0.172, 3.857, 10.824], [8.65, 1.643, 26.754], [1.636, 7.843, 20.016], [6.264, 2.068, 21.345], [0.546, 1.436, 18.888], [6.761, 2.428, 19.255], [8.62, 3.394, 24.8], [4.817, 0.135, 18.138], [1.518, 7.433, 16.531], [0.966, 8.629, 26.828], [10.032, 1.602, 23.185], [8.487, 9.222, 20.664], [1.363, 7.4, 22.032], [4.774, 5.132, 25.284], [8.654, 8.636, 26.764], [8.617, 10.383, 24.808], [7.89, 7.016, 21.649], [5.894, 3.385, 24.988], [3.404, 1.636, 26.766], [8.623, 6.894, 24.798], [10.268, 6.506, 20.238], [0.65, 6.888, 24.998], [8.892, 3.42, 22.249], [0.352, 2.827, 21.336], [9.807, 5.083, 23.084], [3.406, 8.627, 26.754], [7.364, 6.885, 26.38], [9.072, 4.371, 20.348], [10.03, 5.14, 25.285], [2.11, 1.501, 22.562], [6.895, 9.161, 22.448], [7.359, 3.389, 26.38], [3.371, 6.865, 24.806], [9.821, 6.941, 22.366], [8.468, 10.479, 22.664], [10.03, 8.635, 25.297], [3.365, 10.388, 24.809], [3.366, 3.376, 24.8], [3.404, 5.123, 26.76], [10.031, 1.637, 25.292], [0.963, 1.638, 26.822], [0.961, 5.137, 26.818], [7.362, 10.387, 26.388], [3.683, 10.391, 22.453], [2.474, 1.504, 17.277], [0.642, 3.387, 25.002], [2.115, 10.383, 26.397], [6.215, 8.633, 26.812], [0.644, 10.384, 25.014], [3.243, 6.731, 22.632], [4.566, 9.353, 19.516], [6.209, 5.136, 26.809], [6.179, 8.272, 20.167], [8.651, 5.144, 26.751], [3.478, 3.422, 22.725], [3.298, 4.77, 19.967], [2.878, 9.423, 20.716], [7.221, 1.438, 23.037], [2.114, 6.879, 26.391], [9.677, 0.117, 19.605], [8.469, 1.326, 20.976], [4.774, 1.637, 25.29], [3.263, 8.108, 18.315], [6.212, 1.642, 26.813], [9.717, 8.738, 23.184], [4.158, 8.549, 23.056], [4.782, 8.631, 25.287], [4.451, 1.344, 16.575], [5.889, 10.386, 25.003], [4.416, 3.313, 20.933], [2.114, 3.383, 26.389], [5.896, 6.881, 24.989], [4.606, 1.672, 23.07], [7.434, 1.972, 17.987], [4.551, 4.836, 17.037], [2.147, 3.373, 18.95], [0.529, 3.025, 17.022], [0.652, 1.548, 22.048], [7.612, 4.897, 14.66], [6.483, 1.854, 16.828], [9.521, 6.666, 14.547], [10.011, 5.039, 18.058], [4.964, 1.597, 14.535], [0.332, 0.214, 21.386], [5.562, 9.78, 13.533], [8.35, 0.767, 18.174], [9.194, 5.606, 19.476], [9.765, 3.923, 17.032], [8.15, 9.373, 13.616], [4.788, 4.938, 18.523], [3.977, 10.172, 15.451], [5.049, 0.232, 20.997], [3.604, 6.052, 16.654], [7.294, 8.35, 21.2], [5.374, 4.832, 13.765], [2.327, 4.758, 21.782], [9.1, 5.306, 14.324], [3.34, 0.229, 13.048], [9.748, 4.315, 15.533], [8.484, 3.172, 17.442], [7.04, 3.767, 21.903], [4.436, 5.143, 23.19], [5.866, 5.16, 16.251], [4.442, 0.222, 14.082], [1.504, 2.293, 18.102], [6.228, 5.668, 14.775], [8.027, 6.307, 18.951], [2.053, 6.113, 18.687], [3.648, 6.7, 20.68], [6.224, 7.11, 14.642], [9.645, 9.894, 13.535], [0.358, 9.062, 19.257], [4.05, 3.505, 16.581], [2.544, 6.987, 17.45], [10.084, 0.042, 14.759]]}, "structure_after_r2SCAN": {"cell_angstrom": [10.5, 10.5, 32.0], "elements": "Si Si Si O Si O Si O O O O Si Si Si Si O O Si O Si Si O O Si O Si O O Si O O Si O Si O Si Si O Si Si Si O O O O O O O O Si O O O O Si O O O O O O O O O O O O O O O O O O Hf Hf O O O O O O O O O Hf O O O O O O O O Hf O O O Hf O Hf O O Hf O Hf Hf Hf O O O Hf O O Hf Hf O O Hf O O Hf Hf O O O Hf Hf O O Hf Hf O Hf O O O O Hf Hf O O Hf O O P P O O P O O O O O O O O P P O O O O O P O O P O O O O O O P P P O O O O P O O P O", "tags": "101111000111011101011101101001101000010001110000010101001001000001010111211112112111222122212111221211221122222222112222112121111211212112121221111111111111111111111111111111111111111111", "positions_angstrom": [[2.773, 6.394, 11.352], [4.583, 10.281, 6.097], [5.414, 5.301, 12.079], [9.585, 0.295, 12.294], [6.998, 9.506, 12.472], [8.22, 4.101, 10.076], [7.96, 3.932, 8.483], [3.571, 0.845, 5.339], [2.392, 4.998, 7.601], [1.823, 2.238, 12.002], [6.021, 6.872, 9.662], [7.236, 6.996, 10.723], [2.43, 1.911, 5.856], [2.744, 0.926, 11.432], [4.345, 3.02, 10.369], [2.94, 0.711, 9.782], [4.439, 0.126, 7.7], [1.712, 3.636, 11.205], [9.932, 1.533, 7.356], [9.258, 3.84, 11.277], [8.512, 1.073, 11.378], [4.239, 6.379, 12.049], [4.771, 2.489, 8.878], [0.907, 8.882, 11.593], [5.312, 4.172, 10.957], [3.667, 1.329, 8.502], [3.062, 6.429, 9.75], [2.744, 3.464, 5.428], [8.448, 7.494, 6.654], [7.254, 8.486, 11.281], [1.454, 10.339, 11.406], [3.612, 7.319, 6.384], [1.972, 5.083, 11.924], [7.721, 10.218, 5.916], [0.664, 5.128, 5.736], [2.115, 6.365, 8.433], [6.062, 6.389, 8.123], [8.608, 2.558, 11.974], [2.249, 4.91, 5.977], [8.604, 1.15, 8.209], [9.87, 1.815, 5.752], [2.852, 3.625, 10.062], [-0.043, 8.549, 10.309], [8.697, 6.647, 10.152], [9.361, 3.34, 5.414], [0.924, 1.578, 5.287], [7.606, 2.42, 8.024], [9.434, 7.773, 7.932], [8.337, 8.736, 5.614], [9.943, 7.347, 9.379], [4.711, 6.505, 7.263], [4.216, 1.876, 11.478], [7.852, 10.403, 7.528], [7.072, 0.464, 11.778], [9.651, 4.77, 6.158], [9.295, 4.494, 7.731], [0.636, 6.311, 9.094], [6.132, 10.405, 5.571], [3.072, 6.178, 5.328], [9.537, 4.804, 12.629], [4.128, 8.732, 5.798], [7.008, 7.414, 7.348], [8.808, 6.131, 5.824], [6.715, 4.896, 8.112], [2.352, 7.602, 7.394], [0.01, 8.716, 12.989], [8.712, 0.802, 5.172], [2.015, 7.73, 11.778], [2.51, 1.845, 7.483], [8.866, 0.948, 9.804], [6.877, 5.98, 11.934], [0.2, 3.698, 10.612], [8.685, 0.974, 26.132], [1.739, 7.248, 19.4], [6.344, 1.412, 20.724], [0.554, 0.85, 18.279], [6.894, 1.901, 18.668], [8.655, 2.724, 24.177], [5.013, -0.418, 17.636], [1.804, 6.827, 15.816], [1.001, 7.96, 26.205], [10.067, 0.953, 22.549], [8.516, 8.595, 19.998], [1.446, 6.798, 21.428], [4.81, 4.462, 24.662], [8.689, 7.966, 26.141], [8.652, 9.713, 24.185], [8.036, 6.33, 20.938], [5.93, 2.715, 24.365], [3.44, 0.966, 26.144], [8.658, 6.224, 24.176], [10.41, 5.903, 19.623], [0.685, 6.218, 24.376], [9.013, 2.828, 21.579], [0.437, 2.162, 20.699], [9.91, 4.441, 22.471], [3.441, 7.957, 26.132], [7.399, 6.215, 25.758], [9.138, 3.828, 19.76], [10.065, 4.47, 24.663], [2.132, 0.812, 21.944], [6.972, 8.392, 21.823], [7.394, 2.72, 25.758], [3.406, 6.195, 24.184], [9.928, 6.297, 21.748], [8.477, 9.803, 22.038], [10.065, 7.965, 24.675], [3.4, 9.719, 24.187], [3.401, 2.706, 24.178], [3.439, 4.453, 26.138], [10.066, 0.967, 24.67], [0.999, 0.968, 26.2], [0.996, 4.468, 26.196], [7.397, 9.717, 25.766], [3.745, 9.738, 21.847], [2.592, 0.902, 16.813], [0.678, 2.717, 24.379], [2.15, 9.713, 25.775], [6.25, 7.963, 26.189], [0.679, 9.715, 24.392], [3.3, 6.085, 22.037], [4.687, 8.738, 18.932], [6.244, 4.466, 26.187], [6.252, 7.568, 19.529], [8.686, 4.474, 26.128], [3.506, 2.754, 22.116], [3.304, 4.142, 19.414], [2.968, 8.821, 20.109], [7.135, 0.622, 22.406], [2.149, 6.209, 25.768], [9.733, -0.546, 18.948], [8.511, 0.699, 20.386], [4.809, 0.967, 24.668], [3.38, 7.55, 17.732], [6.247, 0.972, 26.191], [9.775, 8.077, 22.554], [4.219, 7.896, 22.45], [4.817, 7.961, 24.665], [4.571, 0.827, 16.149], [5.925, 9.716, 24.381], [4.432, 2.65, 20.331], [2.149, 2.713, 25.766], [5.931, 6.212, 24.367], [4.608, 1.026, 22.477], [7.563, 1.43, 17.402], [4.757, 4.258, 16.674], [2.146, 2.787, 18.406], [0.678, 2.431, 16.389], [0.683, 0.874, 21.416], [7.755, 4.605, 14.292], [6.6, 1.363, 16.256], [9.588, 6.415, 14.625], [10.233, 4.393, 17.552], [5.088, 1.097, 14.14], [0.358, -0.448, 20.742], [5.546, 9.28, 13.138], [8.413, 0.184, 17.571], [9.338, 5.027, 18.842], [9.93, 3.344, 16.475], [8.135, 9.322, 13.627], [4.92, 4.357, 18.164], [3.948, 9.706, 15.017], [5.153, -0.425, 20.426], [3.889, 5.483, 16.186], [7.384, 7.654, 20.542], [5.436, 4.701, 13.632], [2.348, 4.127, 21.214], [9.233, 5.119, 14.11], [3.412, -0.112, 12.635], [9.901, 3.889, 15.034], [8.649, 2.601, 16.874], [7.132, 3.069, 21.375], [4.477, 4.472, 22.571], [6.136, 4.519, 16.008], [4.476, -0.231, 13.689], [1.555, 1.693, 17.538], [6.41, 5.348, 14.662], [8.223, 5.726, 18.219], [2.172, 5.543, 18.042], [3.678, 6.083, 20.088], [6.414, 6.785, 14.831], [9.627, 9.864, 13.565], [0.454, 8.447, 18.612], [4.194, 2.951, 16.212], [2.736, 6.41, 16.838], [10.053, -0.005, 14.807]]}, "run_times": ["melt and quench of 2 cells with the learned potential PET-MAD, 64 runs (186 atoms): 3,452 to 8,199 s each on 4 vCPUs (AMD EPYC, Intel Xeon).", "r²SCAN relaxation, 126 runs (186 atoms): 158 to 898 s each on 16 vCPUs (AMD EPYC, Intel Xeon).", "HSE06 single point, 4 runs (186 atoms): 742 to 1,096 s each on 16 vCPUs (AMD EPYC)."]}